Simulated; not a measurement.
{"formula": "MnCo2Ga3", "space_group": "P4/mmm", "property": "phonon spectrum", "method": {"name": "harmonic phonons by finite displacements in r²SCAN", "program": "The DFT code for the forces and phonopy 4.13 for the interpolation, with our own scripts for the force constants and sums", "known_error": "In our tests on crystals that r²SCAN makes magnetic metals, the highest optical frequency at Γ, without any longitudinal shift, was typically 4% from the measured one and at worst 19% (12 crystals), but it gave a stable ferromagnet (hcp Co) a large imaginary mode in two programs."}, "notes": ["The force constants are from frozen waves at 12 distinct wavevectors, on a superlattice that is at least 11 Å across.", "The electrons are smeared by 0.15 eV, which weakens any anomaly that comes from the Fermi surface.", "The sums over the modes are given whether or not the crystal survives to each temperature, and leave out anharmonicity, thermal expansion, the electrons' part and the spins' part.", "The k-points can move a metal's low modes far: in our tests a denser mesh raised one by half in one metal, and made a large imaginary one real in another.", "An instability that the Fermi surface causes between the calculated wavevectors could be missed, as could a weak one to a uniform strain.", "The Debye temperature is that of a Debye spectrum with the same mean frequency, and can lie far from the usual one, which rests on the sound waves.", "The dispersion's lines are in the reciprocal axes of the conventional cell, and run from Γ up to the wave that doubles the primitive cell. A point with * is interpolated, which is least sure for the lowest branches, and can make a real mode imaginary.", "The remaining notes are on the crystal's structure and ground state.", "r²SCAN puts the magnetic metals Cr, Fe and Co too low in energy beside many of their compounds, so one that has been made can seem unstable, most of all where that element is among its competing phases.", "r²SCAN can give a metal moments that are too large, or that the real one lacks, and can choose the wrong order."], "structure": {"cell": {"a": 2.803, "c": 9.469}, "sites": [["Mn", "1a", 0, 0, 0], ["Co", "2g", 0, 0, 0.346], ["Ga", "1d", 0.5, 0.5, 0.5], ["Ga", "2h", 0.5, 0.5, 0.1894]], "relaxed_in": "r²SCAN", "starting_structure": "a calculated one from the Alexandria database"}, "values": {"has_imaginary_modes": false, "highest_frequency_cm-1": 284, "optical_frequencies_at_gamma_cm-1": [109, 109, 118, 118, 145, 148, 179, 179, 198, 198, 226, 234, 234, 240, 249], "frequencies_at_zone_boundary_cm-1": {"Z": [54, 54, 60, 68, 68, 91, 151, 151, 158, 158, 194, 205, 205, 209, 233, 233, 242, 249], "R": [92, 125, 128, 143, 147, 148, 153, 154, 163, 173, 182, 193, 230, 230, 242, 260, 277, 284], "X": [101, 111, 130, 141, 144, 147, 148, 172, 173, 173, 183, 192, 225, 226, 246, 264, 275, 282], "M": [141, 141, 148, 165, 172, 172, 181, 182, 191, 191, 203, 207, 231, 231, 249, 249, 284, 284], "A": [142, 142, 163, 164, 164, 168, 178, 184, 194, 204, 209, 209, 214, 214, 255, 255, 284, 284]}, "dispersion_cm-1": {"(ζ, 0, 0)": {"ζ = 0": [0, 0, 0, 109, 109, 118, 118, 145, 148, 179, 179, 198, 198, 226, 234, 234, 240, 249], "ζ = 1/8*": [49, 52, 76, 86, 102, 116, 124, 172, 173, 176, 180, 194, 197, 230, 231, 235, 248, 248], "ζ = 1/4": [68, 93, 94, 101, 130, 137, 140, 170, 172, 174, 194, 212, 213, 217, 226, 240, 258, 263], "ζ = 3/8*": [82, 103, 125, 137, 143, 149, 152, 155, 160, 192, 199, 199, 203, 233, 238, 251, 274, 274], "ζ = 1/2": [101, 111, 130, 141, 144, 147, 148, 172, 173, 173, 183, 192, 225, 226, 246, 264, 275, 282]}, "(ζ, ζ, 0)": {"ζ = 0": [0, 0, 0, 109, 109, 118, 118, 145, 148, 179, 179, 198, 198, 226, 234, 234, 240, 249], "ζ = 1/8*": [62, 69, 84, 97, 109, 121, 129, 167, 179, 187, 189, 191, 205, 225, 231, 241, 246, 247], "ζ = 1/4": [98, 106, 114, 130, 144, 155, 155, 162, 193, 200, 207, 210, 221, 224, 229, 246, 246, 258], "ζ = 3/8*": [132, 132, 151, 159, 163, 164, 165, 171, 182, 198, 214, 214, 226, 235, 240, 251, 268, 276], "ζ = 1/2": [141, 141, 148, 165, 172, 172, 181, 182, 191, 191, 203, 207, 231, 231, 249, 249, 284, 284]}, "(0, 0, ζ)": {"ζ = 0": [0, 0, 0, 109, 109, 118, 118, 145, 148, 179, 179, 198, 198, 226, 234, 234, 240, 249], "ζ = 1/8*": [15, 15, 18, 101, 101, 126, 126, 131, 162, 177, 177, 199, 199, 224, 234, 234, 240, 249], "ζ = 1/4*": [30, 30, 36, 89, 89, 114, 135, 135, 171, 171, 176, 202, 202, 219, 234, 234, 241, 249], "ζ = 3/8*": [45, 45, 52, 77, 77, 99, 145, 145, 164, 164, 187, 204, 204, 213, 233, 233, 242, 249], "ζ = 1/2": [54, 54, 60, 68, 68, 91, 151, 151, 158, 158, 194, 205, 205, 209, 233, 233, 242, 249]}}, "density_of_states": {"bin_width_cm-1": 20, "percent_of_modes": [0, 0, 1, 2, 4, 7, 9, 13, 14, 12, 9, 12, 10, 7, 1]}, "mean_frequency_cm-1": 183, "mean_frequency_by_element_cm-1": {"Mn": 173, "Co": 192, "Ga": 180}, "debye_temperature_of_the_mean_frequency_K": 351, "widest_gap_cm-1": 0, "zero_point_energy_meV_per_atom": 34.0, "vibrational_free_energy_meV_per_atom": {"50 K": 34, "100 K": 31, "200 K": 15, "298 K": -11, "600 K": -135, "1000 K": -358}, "vibrational_entropy_J_per_K_mol_atoms": {"50 K": 1.8, "100 K": 8.5, "200 K": 21.3, "298 K": 30.3, "600 K": 47.1, "1000 K": 59.7}, "isochoric_heat_capacity_J_per_K_mol_atoms": {"50 K": 5.0, "100 K": 14.5, "200 K": 21.5, "298 K": 23.3, "600 K": 24.5, "1000 K": 24.8}, "isochoric_specific_heat_at_298_K_J_per_g_K": 0.366, "mean_on_site_force_constant_N_per_m": {"Mn": 103, "Co": 140, "Ga": 145}, "rms_displacement_along_one_axis_at_298_K_Å": {"Mn": 0.08, "Co": 0.075, "Ga": 0.072}, "rms_displacement_along_one_axis_at_0_K_Å": {"Mn": 0.044, "Co": 0.041, "Ga": 0.039}, "rms_displacement_by_axis_at_298_K_Å": {"Mn": {"c": 0.088, "perpendicular to c": 0.076}, "Co": {"c": 0.083, "perpendicular to c": 0.07}, "Ga": {"c": 0.073, "perpendicular to c": 0.071}}}, "ground_state": {"method": "r²SCAN", "program": "dft", "energy_above_hull_meV_per_atom": 51, "magnetic_order": "antiferromagnetic"}, "notes_on_the_results": {"notes": ["The zone's boundary is listed only where a wave doubles the cell. The softest mode there has 57% of its kinetic energy on Ga and 43% on Co, and moves the atoms mostly perpendicular to c.", "The spectrum has no gap wider than 6 cm⁻¹.", "The forces are those of its calculated antiferromagnetic order at 0 K."]}, "run_times": {"this_property": ["r²SCAN single point (12 atoms, 1,024 k-points, spin-polarised): 91 s on 4 vCPUs (Intel Xeon Platinum 8124M).", "r²SCAN single point, 15 runs (spin-polarised): from 41 s (12 atoms, 1,024 k-points) to 10 min (48 atoms, 256 k-points) on 16 vCPUs, summing to 47 min.", "r²SCAN single point, 15 runs (spin-polarised): from 5 s (12 atoms, 1,024 k-points) to 32 s (48 atoms, 256 k-points) on one H100 GPU, summing to 3.6 min.", "r²SCAN single point, 11 runs (48 atoms, 256 k-points, spin-polarised): 3.2 to 8.6 min each on 32 vCPUs (AMD EPYC), summing to 62 min.", "phonopy, phonon spectrum and thermal properties from given force constants (6 atoms): 2 s on 4 vCPUs (AMD EPYC).", "phonopy, phonon density of states from given force constants (6 atoms): 2 s on 4 vCPUs (Intel Xeon).", "phonopy, phonon dispersion from given force constants (6 atoms): 2 s on 4 vCPUs (AMD EPYC).", "Together these used 46 vCPU-hours and 3.6 min of an H100."]}}